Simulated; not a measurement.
{"formula": "MgAg", "space_group": "Pm-3m", "property": "surface energy and work function", "of": {"face": "(1 0 0)", "termination": "half a plane of Ag, with Mg at 1.65 Å beneath it as cut"}, "method": {"name": "r²SCAN on a slab", "program": "dft", "known_error": "In our r²SCAN tests, work functions were 0.2 eV too low on average and up to 0.7 (37 faces of 16 crystals), and five elements' mean surface energies within 21% of measurement; compounds' are untested."}, "notes": ["The surface stress is rough: in our test on one face of a metal, it went from 0.8 to 1.9 N/m with the mesh and the thickness.", "The cut leaves half of one plane on each side, and a face that ends in a whole plane can have very different values.", "The cut breaks 36.6 Mg–Ag (2.86 Å), 18.3 Ag–Ag (3.30 Å) and 9.2 Mg–Mg (3.30 Å) bonds per nm², for the two new faces together.", "The slab is bare and stoichiometric. A learned potential (PET-OMat) chose its cut and starting positions, from which r²SCAN relaxed it. A reconstruction may have been missed, and no other thickness was tried."], "values": {"surface_energy_J_per_m2": 1.22, "work_function_eV": 4.03, "tensile_surface_stress_averaged_over_directions_N_per_m": 0.9, "outer_atoms_move_out_from_slab_middle_A": {"Ag": -0.16}}, "structure": {"cell": {"a": 3.304}, "sites": [["Mg", "1a", 0, 0, 0], ["Ag", "1b", 0.5, 0.5, 0.5]], "relaxed_in": "r²SCAN", "starting_structure": "a measured one from the Crystallography Open Database", "slab": {"atoms": 20, "thickness_A": 16.5, "surface_cell": {"a": 3.3, "b": 6.61, "gamma": 90.0}}}, "ground_state": {"method": "r²SCAN", "program": "dft", "energy_above_hull_meV_per_atom": 0, "magnetic_order": "none"}, "notes_on_the_results": {"notes": ["Another cut of this face gives 1.1 J/m², as the mean of its two sides."]}, "run_times": {"this_property": ["The learned potential PET-OMat, first guess at the structure, which DFT may not use (2 atoms): 9 s on 4 vCPUs (AMD EPYC).", "The learned potential PET-OMat, screening and relaxations of candidate slabs, 3 runs (at most 112 atoms): from 17 s (1 face) to 36 s (7 faces) on 16 vCPUs, summing to 73 s.", "r²SCAN relaxation in a fixed cell, 5 runs (cell with vacuum): from 10 s (10 atoms, 121 k-points, 4 steps) to 33 s (32 atoms, 40 k-points, 4 steps) on 16 vCPUs (AMD EPYC), summing to 86 s.", "r²SCAN single point, 3 runs (cell with vacuum): from 15 s (14 atoms, 204 k-points) to 27 s (32 atoms, 84 k-points) on 16 vCPUs (AMD EPYC), summing to 67 s.", "r²SCAN single point, 7 runs: from 10 s (2 atoms, 5,780 k-points) to 49 s (4 atoms, 2,856 k-points) on 4 vCPUs (AMD EPYC), summing to 2.9 min.", "Together these used 73 vCPU-minutes.", "These runs were for 5 cuts of its faces together."]}}